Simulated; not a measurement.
{"formula": "Cs3Pm2TmTe6", "space_group": "C2/m", "property": "refractive index and optical absorption", "method": {"name": "r²SCAN+rVV10 by independent particles, moved to HSE06's gap, without excitons, local fields, phonons or spin–orbit coupling", "program": "our DFT code", "known_error": "We have no test with 4f electrons held in the core, and in our tests on 54 other crystals with direct gaps over 1.2 eV, it missed the refractive index measured below the gap by 3% on average."}, "notes": ["If p, d or f levels of Te form a band edge, spin–orbit coupling mixes them, which can brighten a weak or forbidden transition, though not one that parity forbids. The 4f electrons of Pm and Tm are held in the core, so every transition from or to them is missing, and the real crystal can absorb light below these onsets.", "The onsets share the error of HSE06's gap. In our tests on six semiconductors with 4f electrons in the core, HSE06's gap was narrower than the measured one, mostly an edge of absorption, by 0.35 eV on average and by up to 0.6.", "Coordinates of k are in the reciprocal axes of the conventional cell.", "The remaining notes are on the crystal's structure and ground state.", "Pm and Tm are calculated as trivalent, with their 4f electrons held in the core, so those moments and levels are left out. Their PAW files are pslibrary's, regenerated with an added f projector that was set by agreement with VASP.", "Tm's empty 4f level may really lie below the conduction band, and narrow the gap.", "The gap in r²SCAN+rVV10 is typically 20 to 30% too narrow, by our tests.", "With spin–orbit coupling a gap in r²SCAN+rVV10 is usually too narrow, so it needn't be nearer the real one than the gap without.", "The ground state's values with spin–orbit coupling are our DFT code's without it, plus the changes that VASP finds in r²SCAN, since our DFT code can't add it with our PAW files that hold 4f electrons in the core."], "caution": "Some of these results are doubtful; see the notes after them.", "values": {"refractive_index_at_long_wavelengths": 2.48, "electronic_permittivity": 6.14, "refractive_index_at_589_nm": 2.79, "refractive_index_at_589_nm_by_polarisation": {"perpendicular to the ab plane": 2.63, "along b": 2.86, "along a": 2.86}, "birefringence_at_long_wavelengths": 0.123, "birefringence_at_589_nm": 0.237, "abbe_number": null, "onset_of_direct_absorption_at_1_per_μm_eV": 2.7, "onset_above_band_gap_eV": 0.82, "onset_of_direct_absorption_at_10_per_μm_eV": 2.79, "direct_absorption_at_589_nm_per_μm": 0, "efficiency_of_an_ideal_solar_cell_0.5_μm_thick_by_direct_absorption_percent": 6.0}, "structure": {"cell": {"a": 7.873, "b": 13.636, "c": 9.245, "beta": 106.5}, "sites": [["Cs", "2a", 0, 0, 0], ["Cs", "4g", 0, 0.3297, 0], ["Pm", "4h", 0, 0.1663, 0.5], ["Tm", "2d", 0, 0.5, 0.5], ["Te", "4i", 0.2408, 0, 0.6946], ["Te", "8j", 0.2263, 0.3379, 0.6929]], "relaxed_in": "r²SCAN+rVV10", "starting_structure": "a calculated one from the Alexandria database"}, "ground_state": {"method": "r²SCAN+rVV10", "program": "our DFT code", "energy_above_hull_meV_per_atom": 3, "magnetic_order_without_4f_moments": "none"}, "notes_on_the_results": {"notes": ["Every transition is moved up by 0.42 eV, which makes the least direct gap 2.47 eV, as in HSE06. The band gap in HSE06 is 1.88 eV, and without phonons nothing is absorbed between the two.", "The transition across r²SCAN+rVV10's least direct gap, at a point near k = (0.51, 0.33, −0.45), is forbidden or nearly so: its Kane energy 2|p|²/m is under 0.01 eV. The first transition at that point whose mean Kane energy is 1 eV or more lies 0.29 eV higher.", "The polarisations' onsets lie close together: their spread, from where one reaches 1 per μm to where all do, is 0.03 eV.", "Up to 9 eV, the mean ε₂, smoothed by 0.1 eV, has peaks of 9.9 at 3.1 eV and 9.1 at 5.2 eV.", "The mean index rises by 0.4267 from 656 to 486 nm, for an Abbe number of 4.2, which doesn't count, since the crystal absorbs at or near those wavelengths.", "Sunlight (AM1.5G) offers 17.5 mA/cm² above the band gap of 1.88 eV, of which a film 500 nm thick on a mirror, with no reflection at its front, absorbs 4.2 by direct transitions. With only the radiative loss of a perfect absorber with that gap, a film's efficiency would be 6.0%. With so indirect a gap a real film also absorbs with a phonon's help, as silicon does, and could be far more efficient.", "Spin–orbit coupling, which is left out, narrows the least direct gap by an estimated 0.12 eV, and may move the onsets by as much.", "The remaining notes are on the crystal's structure and ground state.", "The ground state's band edges weren't searched for again with spin–orbit coupling, so its gap with that may be too wide."]}, "run_times": {"this_property": ["Our DFT code, HSE06 single point with band energies (12 atoms, 3×3×3 k-mesh, bands at 8 k-points): 6.8 min on 16 vCPUs (Intel Xeon).", "Our DFT code, r²SCAN+rVV10 single point with independent-particle optics (12 atoms, 40 k-points, 20-point k-mesh for the optics, 173 bands, k·p interpolation between the k-points): 2.2 min on 4 vCPUs (Intel Xeon).", "Our DFT code, r²SCAN+rVV10 single point with independent-particle optics (12 atoms, 40 k-points, 1 k-point for the optics, 42 empty bands): 56 s on 4 vCPUs (Intel Xeon).", "Together these used 2.0 vCPU-hours."]}}